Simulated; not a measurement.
{"material": "amorphous SiO₂/largely crystalline HfO₂ with an oxide layer of 75% Lu and 25% Ho", "family": "dipole layers between amorphous silica and largely crystalline hafnia", "design": {"dopant": "Ho", "codopant": "Lu", "share": 75}, "added_cations_1e14_per_cm2": {"Ho": 1.81, "Lu": 5.44}, "method": "Learned potentials made this structure. NEP89 quenched the two films, and PET-MAD relaxed them, and then, with every mass set to 25 u, melted the middle of the stack at 5000 K, held it at 3200 K for 4.5 ps, cooled it to 1400 K in 9 ps and then to 100 K, and relaxed it. r²SCAN in our DFT code at 500 eV (PAW, Γ point, dipole correction) then relaxed it for up to 12 steps, towards 0.12 eV/Å. Atoms tagged 0 stayed where the potentials put them, and those tagged 2 moved as one body. The undoped stacks' and crystalline oxides' values were calculated beforehand in our DFT code, with the same PAW files. A threshold shift is the vacuum step of a blank, which is the same stack with a layer of HfO₂, less this stack's. The learned potential is poor for open 4f shells, so it melted Y in place of Ho, and only the DFT relaxation tells the two apart. There Ho is trivalent, with its 4f electrons held in the core, so their levels are left out of the gap.", "check_against_measurements": "This method missed its check: for six elements, differences between mean shifts were 0.32 V off, where 0.25 was allowed and predicting no change gives 0.44. That supports a large change's direction, and not its size. The other quantities are unchecked. No measured shift was compared for Ho. No measured shift was compared for Lu.", "limits": "There is no silicon channel, gate metal or fixed charge, and the layer was put at the interface by hand. The potentials have no explicit long-range electrostatics. PET-MAD's energies favour large dipoles more than r²SCAN's do, so it probably exaggerates differences between layers. The slab's free faces can set its gap. The melt's height is fixed by an assumed volume for each oxide, which the added thickness mostly repeats.", "note": "This is one small glass. Its step scatters from glass to glass by 0.6 to 1.2 V, depending on the layer, so only the mean of many is a prediction. A state's shares are as our DFT code divides it among the atoms, and another division would give other shares.", "caution": "Some of these results are doubtful; see the notes after them.", "zero_of_the_shifts": "The blank only adds HfO₂ to HfO₂, which should shift nothing, yet its vacuum step lies 0.26 ± 0.05 V from that of the stack with no layer, for an unknown cause. So the zero of these shifts is unsure by about that much, and those from the blank were mostly more negative than the measured ones. This layer's mean shift is negative from the blank and positive from the stack with no layer, so the calculation doesn't show which way it moves a threshold.", "threshold_shift_of_all_cells_V": {"mean": -0.136, "standard_error": 0.077, "cells": 128, "mean_from_the_stack_with_no_layer": 0.129}, "r2SCAN": {"vacuum_step_hafnia_less_silica_eV": -1.406, "slab_gap_eV": 4.221, "highest_filled_state_shares": {"O": 0.95, "Si": 0.0, "Hf": 0.03, "Lu": 0.02, "Ho": 0.0}, "lowest_empty_state_shares": {"O": 0.44, "Si": 0.0, "Hf": 0.54, "Lu": 0.0, "Ho": 0.02}, "threshold_shift_V": -0.538, "largest_force_left_eV_per_angstrom": 0.076, "dopants": {"Ho": {"effective_coordination_number": 5.87, "oxygen_bond_angstrom": 2.307, "share_of_its_oxygens_on_Si": 0.08, "share_of_its_oxygens_on_Hf": 1.0}, "Lu": {"effective_coordination_number": 4.98, "oxygen_bond_angstrom": 2.202, "share_of_its_oxygens_on_Si": 0.57, "share_of_its_oxygens_on_Hf": 0.52}}, "Si_O_Si_bridges": 42, "oxygens_on_one_Si": 12, "O_O_bonds": 0}, "structure_from_the_learned_potentials": {"cell_angstrom": [10.5, 10.5, 29.0], "elements": "O O O O O Si Si O Si Si Si Si O O O O O O Si O O O Si O Si Si O Si Si O O O O O O Si O O O O Si O O O O Si Si Si O O O Si Si Si O O O O O O O Si O O O Si O O Si Si O O Hf Hf O Hf Hf O Hf O O O O O Hf O O O O Hf O O Hf Hf Hf Hf Hf O Hf O O Hf Hf O O O O O O O O Hf O O Hf O Hf O O O O O Hf O O Hf O O O O O Hf O O O O Hf O Hf O O O Hf O Lu Ho O O Lu Lu O O Lu O O Lu O O Lu O O O O Ho", "tags": "11100010101011010011110001001100010111001110101101010011110111000111000021212112221112111112212111112221211122222222222121111112212221112112122211111111111111111111", "positions_angstrom": [[7.632, 0.64, 10.161], [1.276, 7.742, 9.89], [1.108, 7.801, 15.065], [3.056, 2.138, 5.385], [9.836, 2.84, 7.678], [6.588, 8.017, 8.634], [9.07, 5.923, 12.245], [6.633, 6.939, 7.43], [2.745, 8.226, 9.418], [5.746, 5.693, 6.942], [5.092, 3.716, 11.409], [9.728, 3.36, 6.123], [9.605, 9.474, 10.432], [3.509, 1.429, 14.384], [7.892, 8.933, 8.48], [2.459, 0.831, 11.882], [4.562, 0.267, 6.552], [6.863, 2.815, 7.618], [6.129, 6.654, 11.481], [0.941, 2.959, 11.94], [8.168, 9.635, 12.666], [6.425, 7.443, 10.132], [1.737, 2.535, 6.219], [1.404, 1.349, 7.295], [3.181, 6.99, 6.798], [0.649, 6.25, 10.097], [0.522, 5.616, 8.627], [4.098, 9.515, 7.419], [0.866, 7.599, 13.493], [2.782, 5.138, 16.87], [2.936, 9.624, 8.57], [5.341, 8.984, 8.308], [10.031, 4.957, 6.249], [10.244, 0.83, 12.168], [1.696, 6.51, 6.397], [1.054, 1.455, 11.353], [3.573, 8.384, 10.8], [10.487, 5.505, 16.875], [3.284, 7.019, 8.432], [5.412, 4.876, 8.304], [3.538, 8.123, 12.386], [0.726, 1.519, 9.775], [5.405, 5.296, 11.183], [1.871, 3.975, 6.987], [5.148, 0.367, 12.471], [6.883, 3.196, 6.023], [2.027, 4.194, 12.153], [3.642, 0.508, 13.036], [3.531, 8.483, 6.296], [3.497, 3.648, 11.73], [0.426, 2.668, 5.263], [4.15, 5.738, 16.14], [5.512, 3.273, 8.418], [0.095, 1.511, 8.25], [9.705, 6.423, 10.827], [7.528, 6.63, 12.355], [1.574, 5.312, 11.053], [9.003, 4.36, 12.372], [6.562, 4.777, 5.894], [5.126, 7.516, 12.553], [0.314, 8.917, 12.738], [8.573, 10.154, 9.328], [9.449, 0.382, 8.153], [4.343, 6.039, 6.218], [8.344, 2.953, 5.415], [9.645, 9.771, 12.018], [5.416, 2.926, 9.993], [6.059, 3.112, 12.498], [0.892, 5.282, 7.089], [4.426, 1.811, 6.176], [4.299, 2.592, 7.599], [5.72, 2.302, 5.328], [7.343, 1.826, 23.307], [0.373, 2.04, 19.794], [2.09, 0.682, 23.726], [0.387, 8.82, 19.445], [3.842, 1.832, 23.307], [5.552, 9.792, 20.139], [0.223, 0.337, 16.631], [2.087, 5.936, 23.734], [0.34, 3.085, 21.728], [9.09, 8.375, 23.676], [5.608, 5.882, 16.874], [7.752, 3.951, 17.665], [3.822, 2.971, 19.46], [5.595, 0.682, 23.73], [8.671, 1.768, 19.765], [5.782, 7.424, 19.063], [2.308, 1.805, 19.955], [9.611, 3.641, 16.843], [2.226, 10.374, 16.248], [0.338, 5.611, 21.92], [3.838, 7.086, 23.304], [4.095, 8.447, 19.508], [9.091, 9.743, 22.198], [2.466, 8.406, 16.596], [7.239, 0.254, 19.455], [3.639, 2.461, 17.471], [7.321, 3.384, 19.56], [8.104, 1.496, 13.971], [9.088, 5.934, 23.737], [0.34, 1.828, 23.307], [5.592, 9.747, 22.201], [9.038, 1.591, 16.901], [5.59, 5.938, 23.734], [2.197, 9.379, 20.095], [7.081, 9.995, 17.657], [2.47, 4.539, 19.852], [7.343, 0.36, 21.909], [5.59, 3.124, 23.681], [9.091, 3.12, 23.69], [2.089, 9.749, 22.198], [2.087, 8.377, 23.67], [0.339, 8.337, 21.717], [7.341, 7.083, 23.306], [0.339, 0.364, 21.912], [9.09, 4.493, 22.215], [7.35, 3.083, 21.728], [5.586, 8.378, 23.676], [0.034, 6.85, 19.346], [3.841, 8.338, 21.718], [8.612, 4.046, 15.149], [1.362, 5.557, 18.469], [7.383, 7.434, 15.321], [2.289, 7.173, 12.798], [7.638, 0.634, 15.775], [0.301, 0.39, 18.636], [7.345, 8.332, 21.72], [3.839, 5.61, 21.921], [5.955, 1.811, 19.254], [3.844, 0.364, 21.914], [5.59, 4.498, 22.212], [2.092, 3.123, 23.682], [6.153, 1.972, 16.069], [8.728, 4.76, 20.139], [0.413, 3.505, 18.487], [0.338, 7.085, 23.304], [3.874, 7.268, 15.642], [6.31, 7.986, 17.066], [9.089, 0.677, 23.728], [8.963, 9.366, 20.054], [7.342, 5.61, 21.92], [2.087, 4.496, 22.21], [3.842, 3.086, 21.725], [6.963, 1.257, 12.074], [7.987, 6.923, 19.843], [9.321, 9.797, 15.644], [8.097, 7.446, 17.788], [2.638, 3.306, 15.407], [4.394, 0.711, 16.442], [0.547, 2.447, 15.611], [4.486, 4.526, 15.09], [6.691, 8.585, 13.771], [2.601, 7.325, 18.395], [0.506, 8.714, 17.381], [6.544, 4.042, 15.838], [1.846, 4.416, 13.727], [10.033, 6.596, 13.441], [9.707, 2.897, 13.697], [5.545, 4.259, 20.062], [6.037, 9.76, 15.365], [3.366, 9.391, 13.371], [4.264, 9.218, 17.586], [9.508, 7.438, 16.11]]}, "structure_after_r2SCAN": {"cell_angstrom": [10.5, 10.5, 29.0], "elements": "O O O O O Si Si O Si Si Si Si O O O O O O Si O O O Si O Si Si O Si Si O O O O O O Si O O O O Si O O O O Si Si Si O O O Si Si Si O O O O O O O Si O O O Si O O Si Si O O Hf Hf O Hf Hf O Hf O O O O O Hf O O O O Hf O O Hf Hf Hf Hf Hf O Hf O O Hf Hf O O O O O O O O Hf O O Hf O Hf O O O O O Hf O O Hf O O O O O Hf O O O O Hf O Hf O O O Hf O Lu Ho O O Lu Lu O O Lu O O Lu O O Lu O O O O Ho", "tags": "11100010101011010011110001001100010111001110101101010011110111000111000021212112221112111112212111112221211122222222222121111112212221112112122211111111111111111111", "positions_angstrom": [[7.617, 0.668, 10.084], [1.255, 7.787, 9.851], [1.083, 7.841, 14.931], [3.056, 2.138, 5.385], [9.836, 2.84, 7.678], [6.588, 8.017, 8.634], [9.045, 5.927, 12.135], [6.633, 6.939, 7.43], [2.738, 8.232, 9.403], [5.746, 5.693, 6.942], [5.049, 3.743, 11.383], [9.728, 3.36, 6.123], [9.619, 9.506, 10.379], [3.575, 1.483, 14.217], [7.892, 8.933, 8.48], [2.557, 0.84, 11.76], [4.562, 0.267, 6.552], [6.863, 2.815, 7.618], [6.12, 6.638, 11.453], [0.976, 2.954, 11.846], [8.192, 9.705, 12.58], [6.422, 7.462, 10.13], [1.737, 2.535, 6.219], [1.404, 1.349, 7.295], [3.181, 6.99, 6.798], [0.602, 6.312, 10.058], [0.522, 5.616, 8.627], [4.098, 9.515, 7.419], [0.855, 7.56, 13.378], [2.768, 5.279, 16.644], [2.936, 9.624, 8.57], [5.341, 8.984, 8.308], [10.031, 4.957, 6.249], [10.342, 0.816, 12.142], [1.696, 6.51, 6.397], [1.123, 1.443, 11.299], [3.58, 8.386, 10.77], [10.423, 5.683, 16.668], [3.284, 7.019, 8.432], [5.412, 4.876, 8.304], [3.535, 8.1, 12.348], [0.752, 1.504, 9.742], [5.408, 5.293, 11.099], [1.871, 3.975, 6.987], [5.224, 0.283, 12.392], [6.883, 3.196, 6.023], [1.986, 4.241, 12.075], [3.704, 0.496, 12.929], [3.531, 8.483, 6.296], [3.454, 3.72, 11.639], [0.426, 2.668, 5.263], [4.122, 5.88, 15.886], [5.512, 3.273, 8.418], [0.095, 1.511, 8.25], [9.641, 6.51, 10.731], [7.51, 6.597, 12.316], [1.496, 5.362, 11.016], [9.006, 4.354, 12.144], [6.562, 4.777, 5.894], [5.101, 7.474, 12.51], [0.331, 8.876, 12.607], [8.567, 10.159, 9.302], [9.449, 0.382, 8.153], [4.343, 6.039, 6.218], [8.344, 2.953, 5.415], [9.677, 9.793, 11.958], [5.426, 2.91, 9.998], [5.954, 3.142, 12.529], [0.892, 5.282, 7.089], [4.426, 1.811, 6.176], [4.299, 2.592, 7.599], [5.72, 2.302, 5.328], [7.337, 2.025, 23.027], [0.367, 2.219, 19.548], [2.084, 0.881, 23.446], [0.384, 9.011, 19.195], [3.836, 2.032, 23.027], [5.542, 9.969, 19.862], [0.237, 0.505, 16.405], [2.081, 6.135, 23.454], [0.334, 3.285, 21.448], [9.084, 8.575, 23.396], [5.586, 6.032, 16.604], [7.711, 4.12, 17.373], [3.806, 3.172, 19.213], [5.589, 0.881, 23.45], [8.659, 1.978, 19.504], [5.797, 7.567, 18.853], [2.299, 2.004, 19.721], [9.573, 3.814, 16.622], [2.243, 10.518, 16.045], [0.331, 5.81, 21.64], [3.832, 7.285, 23.024], [4.101, 8.582, 19.259], [9.084, 9.943, 21.918], [2.452, 8.548, 16.372], [7.234, 0.444, 19.21], [3.628, 2.604, 17.232], [7.303, 3.578, 19.281], [8.137, 1.616, 13.78], [9.082, 6.133, 23.457], [0.333, 2.028, 23.027], [5.585, 9.946, 21.922], [9.023, 1.743, 16.693], [5.584, 6.137, 23.454], [2.204, 9.56, 19.818], [7.083, 10.161, 17.428], [2.441, 4.732, 19.614], [7.336, 0.56, 21.629], [5.583, 3.323, 23.402], [9.085, 3.32, 23.41], [2.083, 9.949, 21.918], [2.081, 8.576, 23.39], [0.333, 8.536, 21.437], [7.334, 7.282, 23.026], [0.333, 0.563, 21.632], [9.084, 4.692, 21.935], [7.343, 3.283, 21.448], [5.58, 8.577, 23.396], [0.012, 7.04, 19.097], [3.835, 8.537, 21.438], [8.643, 4.177, 14.894], [1.313, 5.729, 18.222], [7.37, 7.62, 15.113], [2.297, 7.14, 12.728], [7.659, 0.764, 15.582], [0.309, 0.567, 18.405], [7.339, 8.532, 21.44], [3.833, 5.809, 21.641], [5.952, 1.997, 18.984], [3.837, 0.563, 21.634], [5.584, 4.697, 21.932], [2.086, 3.322, 23.402], [6.17, 2.118, 15.845], [8.71, 4.963, 19.849], [0.413, 3.673, 18.233], [0.332, 7.284, 23.024], [3.83, 7.398, 15.374], [6.298, 8.127, 16.845], [9.083, 0.876, 23.448], [8.955, 9.565, 19.785], [7.336, 5.809, 21.64], [2.081, 4.696, 21.931], [3.836, 3.285, 21.445], [6.967, 1.351, 11.964], [8.005, 7.123, 19.604], [9.339, 9.947, 15.434], [8.093, 7.634, 17.569], [2.656, 3.381, 15.284], [4.445, 0.815, 16.259], [0.56, 2.528, 15.429], [4.443, 4.659, 14.838], [6.599, 8.761, 13.578], [2.592, 7.477, 18.157], [0.497, 8.881, 17.147], [6.538, 4.164, 15.505], [1.743, 4.466, 13.631], [10.026, 6.568, 13.328], [9.784, 2.964, 13.528], [5.527, 4.446, 19.795], [6.005, 9.927, 15.181], [3.374, 9.4, 13.297], [4.298, 9.32, 17.337], [9.476, 7.614, 15.909]]}, "notes_on_the_results": {"known_limit": "Where our DFT code holds a lanthanide's 4f shell in the core, it uses pslibrary's PAW files with an added f projector. That projector was set by agreement with VASP, so a repeat in VASP isn't wholly independent. "}, "run_times": ["melt and quench of 2 cells with the learned potential PET-MAD, 64 runs (164 atoms): 2,231 to 6,120 s each on 4 vCPUs (AMD EPYC, Intel Xeon).", "r²SCAN relaxation in our DFT code, 128 runs (164 atoms): 119 to 1,340 s each on 16 vCPUs (AMD EPYC, Intel Xeon).", "HSE06 single point in our DFT code, 4 runs (164 atoms): 562 to 1,025 s each on 16 vCPUs (AMD EPYC, Intel Xeon)."]}